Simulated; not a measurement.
{"formula": "BaSnH2Cl8", "space_group": "P-1", "property": "Mössbauer parameters", "of": {"nucleus": "119Sn"}, "method": {"name": "r²SCAN+rVV10", "program": "dft", "known_error": "In our tests its isomer shifts missed 27 measured ones by 0.12 mm/s on average, and its splittings were typically a quarter off, and too large for tin(II)."}, "notes": ["The parameters are for atoms at rest. Velocities are for the γ ray of 23.87 keV. The splitting has the sign of eQVzz, for the excited level's tabulated quadrupole moment Q of −132 mb (Stone, IAEA, INDC(NDS)-0833, 2021).", "The isomer shift is against CaSnO₃ or SnO₂, from the density at the nucleus by a straight line that is fitted to the measured shifts of 27 sites. How well it ranks similar crystals hasn't been tested.", "Spin–orbit coupling is left out, which can move the gradients at and beside Sn. In our tests it moved some heavy elements' by next to nothing, and Bi's in Bi₂Se₃ by over half.", "The remaining notes are on the crystal's structure and ground state.", "The gap of a halide in r²SCAN+rVV10 is typically 25 to 35% too narrow, by our tests."], "structure": {"cell": {"a": 6.083, "b": 6.598, "c": 8.601, "alpha": 82.53, "beta": 66.31, "gamma": 77.48}, "sites": [["Ba", "1a", 0, 0, 0], ["Sn", "1b", 0, 0, 0.5], ["H", "2i", 0.2817, 0.588, 0.7296], ["Cl", "2i", 0.2268, 0.1398, 0.6267], ["Cl", "2i", 0.224, 0.6531, 0.5142], ["Cl", "2i", 0.304, 0.0602, 0.2063], ["Cl", "2i", 0.3036, 0.5434, 0.8797]], "relaxed_in": "r²SCAN+rVV10", "starting_structure": "a calculated one from the Alexandria database"}, "values": {"sites": {"Sn": {"isomer_shift_mm_per_s": 0.69, "quadrupole_splitting_mm_per_s": -0.62, "Vzz_1e21_V_per_m2": 6.83, "asymmetry": 0.77, "Vzz_axis": "towards a neighbouring Cl"}}}, "ground_state": {"method": "r²SCAN+rVV10", "program": "dft", "energy_above_hull_meV_per_atom": 53, "magnetic_order": "none"}, "notes_on_the_results": {"notes": ["By Löwdin's projections, Sn's valence shell holds 1.05 s and 1.75 p electrons, of which the p orbital along the axis of Vzz holds 0.57 electrons, and the two across it 0.59 each on average. These counts move charge from anions to cations, so they compare only between sites with like neighbours, and to about 0.03 electron. In our tests an imbalance of under 0.2 electron followed the gradient poorly. In a few test crystals an s electron was worth about +3.6 mm/s of shift, and a p electron −0.4."]}, "run_times": {"this_property": ["r²SCAN+rVV10 single point with electric field gradients (12 atoms, 144 k-points): 19 s on 16 vCPUs (Intel Xeon).", "r²SCAN+rVV10 single point (12 atoms, 144 k-points): 20 s on 16 vCPUs (Intel Xeon).", "Together these used 10 vCPU-minutes."]}}